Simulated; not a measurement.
{"material": "amorphous SiO₂/largely crystalline HfO₂ with an oxide layer of 50% La and 50% Mg", "family": "dipole layers between amorphous silica and largely crystalline hafnia", "design": {"dopant": "La", "codopant": "Mg", "share": 50}, "added_cations_1e14_per_cm2": {"La": 3.63, "Mg": 3.63}, "method": "Learned potentials made this structure. NEP89 quenched the two films, and PET-MAD relaxed them, and then, with every mass set to 25 u, melted the middle of the stack at 5000 K, held it at 3200 K for 4.5 ps, cooled it to 1400 K in 9 ps and then to 100 K, and relaxed it. r²SCAN at 500 eV (PAW, Γ point, dipole correction) then relaxed it for up to 12 steps, towards 0.12 eV/Å. Atoms tagged 0 stayed where the potentials put them, and those tagged 2 moved as one body. The undoped stacks' and crystalline oxides' values were calculated beforehand in the DFT code, with the same PAW files. A threshold shift is the vacuum step of a blank, which is the same stack with a layer of HfO₂, less this stack's.", "check_against_measurements": "This method missed its check: for six elements, differences between mean shifts were 0.32 V off, where 0.25 was allowed and predicting no change gives 0.44. That supports a large change's direction, and not its size. The other quantities are unchecked.", "limits": "There is no silicon channel, gate metal or fixed charge, and the layer was put at the interface by hand. The potentials have no explicit long-range electrostatics. PET-MAD's energies favour large dipoles more than r²SCAN's do, so it probably exaggerates differences between layers. The slab's free faces can set its gap. The melt's height is fixed by an assumed volume for each oxide, which the added thickness mostly repeats.", "note": "This is one small glass. Its step scatters from glass to glass by 0.6 to 1.2 V, depending on the layer, so only the mean of many is a prediction. A state's shares are as the DFT code divides it among the atoms, and another division would give other shares.", "zero_of_the_shifts": "The blank only adds HfO₂ to HfO₂, which should shift nothing, yet its vacuum step lies 0.26 ± 0.05 V from that of the stack with no layer, for an unknown cause. So the zero of these shifts is unsure by about that much, and those from the blank were mostly more negative than the measured ones.", "threshold_shift_of_all_cells_V": {"mean": -0.512, "standard_error": 0.077, "cells": 128, "mean_from_the_stack_with_no_layer": -0.247}, "r2SCAN": {"vacuum_step_hafnia_less_silica_eV": -0.19, "slab_gap_eV": 4.039, "highest_filled_state_shares": {"O": 0.95, "Si": 0.0, "Hf": 0.05, "La": 0.0, "Mg": 0.0}, "lowest_empty_state_shares": {"O": 0.47, "Si": 0.1, "Hf": 0.02, "La": 0.37, "Mg": 0.03}, "threshold_shift_V": -0.694, "largest_force_left_eV_per_angstrom": 0.602, "dopants": {"La": {"effective_coordination_number": 4.54, "oxygen_bond_angstrom": 2.396, "share_of_its_oxygens_on_Si": 0.42, "share_of_its_oxygens_on_Hf": 0.53}, "Mg": {"effective_coordination_number": 4.37, "oxygen_bond_angstrom": 2.042, "share_of_its_oxygens_on_Si": 0.47, "share_of_its_oxygens_on_Hf": 0.53}}, "Si_O_Si_bridges": 45, "oxygens_on_one_Si": 7, "O_O_bonds": 0}, "structure_from_the_learned_potentials": {"cell_angstrom": [10.5, 10.5, 29.0], "elements": "O Si O O O O Si O O O Si O O Si O O Si Si Si O O Si O O O Si Si O Si O O O Si O O Si Si O O Si O Si O Si O O O O Si Si O O Si O O Si O O Si O O O O O O O Si O O O Si O O O Hf O O O O O Hf O O Hf O O Hf O O O Hf O O O Hf O O O Hf O Hf O O O O O O O O O O O Hf O O Hf Hf Hf O O Hf O O Hf Hf Hf Hf Hf Hf Hf O O O Hf Hf Hf O O O O O O Hf O O La La O La O O La Mg Mg O O O O O Mg Mg O", "tags": "010010001011001101110100101100110100100110001000000100100001011101101111112212221112112212212112212111222112122222112122222121222111111121111212111111111111111111", "positions_angstrom": [[7.891, 5.193, 6.488], [9.361, 1.794, 10.857], [6.822, 0.282, 8.218], [1.609, 0.13, 8.168], [1.953, 1.936, 10.353], [0.536, 1.276, 6.046], [8.693, 3.921, 7.152], [8.406, 7.182, 8.189], [1.264, 9.207, 11.91], [0.491, 7.145, 8.081], [8.643, 4.732, 10.212], [7.928, 1.986, 9.969], [2.058, 3.404, 5.538], [9.74, 7.282, 9.128], [9.525, 6.129, 10.292], [7.198, 8.941, 9.993], [4.563, 2.6, 8.426], [2.182, 7.894, 11.564], [3.807, 4.028, 13.349], [7.1, 4.872, 10.662], [5.439, 8.671, 7.921], [8.533, 9.234, 10.843], [3.94, 5.146, 5.399], [1.858, 6.798, 5.808], [4.716, 5.895, 10.108], [4.308, 0.776, 6.098], [5.754, 5.524, 11.299], [1.386, 6.715, 12.352], [6.03, 9.64, 9.071], [7.02, 7.79, 6.015], [6.049, 9.354, 12.631], [3.813, 0.329, 12.506], [7.302, 1.797, 8.484], [9.764, 8.677, 9.947], [4.41, 7.724, 5.653], [0.564, 7.515, 6.485], [6.931, 7.998, 12.929], [9.622, 7.086, 5.857], [4.414, 2.258, 5.349], [2.827, 3.319, 10.526], [10.274, 1.751, 12.299], [1.221, 1.483, 8.97], [6.127, 2.892, 8.524], [3.434, 6.524, 6.135], [4.085, 2.87, 14.425], [3.928, 3.719, 7.472], [5.436, 10.142, 5.74], [4.317, 1.161, 7.689], [8.194, 6.815, 6.609], [3.628, 3.622, 5.883], [8.135, 2.38, 7.2], [3.744, 8.257, 11.968], [0.884, 2.815, 6.467], [3.536, 6.479, 7.745], [10.227, 1.347, 9.524], [1.424, 10.497, 6.546], [8.848, 4.271, 8.713], [2.868, 0.084, 5.81], [5.616, 8.594, 6.304], [9.405, 3.624, 11.135], [0.703, 9.109, 6.228], [7.185, 7.563, 14.43], [2.769, 3.447, 12.132], [4.932, 9.991, 10.221], [10.112, 3.799, 6.379], [4.222, 2.784, 9.976], [3.274, 6.127, 9.348], [1.507, 2.741, 7.983], [2.448, 4.719, 9.779], [8.689, 0.23, 11.402], [4.608, 9.633, 11.815], [2.435, 7.345, 10.011], [0.9, 8.549, 14.885], [3.464, 10.21, 16.042], [10.119, 0.681, 22.122], [8.372, 10.064, 21.835], [0.412, 3.594, 15.246], [6.62, 9.742, 23.646], [8.37, 7.341, 21.643], [8.367, 2.091, 21.635], [9.857, 2.323, 16.439], [4.7, 6.294, 17.997], [1.971, 1.086, 14.416], [4.868, 8.595, 23.224], [5.258, 9.059, 18.394], [5.017, 1.434, 17.635], [1.368, 8.597, 23.227], [1.368, 4.818, 21.837], [2.684, 4.482, 16.595], [4.868, 10.065, 21.832], [8.368, 3.342, 23.221], [10.097, 0.912, 20.017], [8.369, 4.816, 21.835], [9.883, 2.879, 18.398], [8.66, 7.063, 19.469], [3.12, 2.05, 23.591], [3.123, 7.301, 23.6], [1.584, 6.62, 17.884], [6.619, 5.93, 22.126], [6.59, 6.4, 19.95], [8.363, 1.864, 19.419], [3.202, 1.104, 19.627], [4.866, 4.817, 21.836], [6.615, 7.302, 23.594], [6.618, 2.05, 23.589], [1.346, 1.646, 17.137], [6.965, 3.364, 19.308], [4.865, 7.342, 21.64], [3.086, 8.829, 19.692], [4.866, 2.091, 21.635], [10.115, 2.048, 23.594], [1.368, 10.066, 21.834], [3.118, 0.681, 22.12], [1.365, 7.344, 21.645], [9.909, 0.528, 15.514], [6.266, 5.037, 18.342], [8.37, 8.594, 23.226], [1.189, 1.942, 19.207], [3.117, 9.743, 23.647], [1.365, 2.093, 21.637], [4.867, 3.342, 23.221], [10.12, 9.741, 23.65], [10.116, 7.299, 23.603], [1.284, 7.894, 19.364], [10.118, 5.932, 22.129], [2.889, 5.023, 18.45], [1.367, 3.344, 23.223], [6.62, 0.679, 22.119], [3.117, 5.932, 22.128], [3.661, 10.144, 18.058], [7.976, 1.458, 17.421], [3.066, 6.311, 20.066], [9.866, 8.527, 19.135], [6.456, 2.165, 16.338], [4.697, 7.576, 19.565], [5.091, 2.146, 19.536], [6.618, 4.49, 23.649], [8.02, 6.106, 17.715], [6.636, 0.867, 20.007], [10.183, 6.074, 20.021], [1.662, 9.468, 17.789], [10.118, 4.489, 23.651], [1.382, 10.219, 15.843], [3.116, 4.49, 23.651], [4.569, 3.959, 18.984], [7.984, 5.623, 15.392], [1.613, 6.301, 15.581], [2.787, 5.095, 13.966], [8.323, 0.763, 13.877], [1.814, 3.711, 19.39], [6.35, 4.201, 16.495], [0.467, 4.341, 12.984], [4.108, 0.821, 14.415], [2.292, 2.833, 15.609], [6.305, 6.838, 12.032], [5.089, 4.597, 12.479], [6.198, 0.986, 14.799], [9.948, 6.076, 14.225], [8.479, 8.396, 12.309], [1.697, 0.598, 12.493], [0.028, 7.866, 13.227], [8.264, 2.798, 15.144]]}, "structure_after_r2SCAN": {"cell_angstrom": [10.5, 10.5, 29.0], "elements": "O Si O O O O Si O O O Si O O Si O O Si Si Si O O Si O O O Si Si O Si O O O Si O O Si Si O O Si O Si O Si O O O O Si Si O O Si O O Si O O Si O O O O O O O Si O O O Si O O O Hf O O O O O Hf O O Hf O O Hf O O O Hf O O O Hf O O O Hf O Hf O O O O O O O O O O O Hf O O Hf Hf Hf O O Hf O O Hf Hf Hf Hf Hf Hf Hf O O O Hf Hf Hf O O O O O O Hf O O La La O La O O La Mg Mg O O O O O Mg Mg O", "tags": "010010001011001101110100101100110100100110001000000100100001011101101111112212221112112212212112212111222112122222112122222121222111111121111212111111111111111111", "positions_angstrom": [[7.891, 5.193, 6.488], [9.358, 1.796, 10.793], [6.822, 0.282, 8.218], [1.609, 0.13, 8.168], [1.891, 2.036, 10.364], [0.536, 1.276, 6.046], [8.693, 3.921, 7.152], [8.406, 7.182, 8.189], [1.446, 9.631, 11.455], [0.491, 7.145, 8.081], [8.733, 4.725, 10.212], [7.931, 2.113, 9.944], [2.058, 3.404, 5.538], [9.74, 7.282, 9.128], [9.633, 6.121, 10.289], [7.156, 8.842, 9.93], [4.563, 2.6, 8.426], [2.253, 8.248, 11.384], [3.901, 4.272, 13.222], [7.217, 4.988, 10.658], [5.439, 8.671, 7.921], [8.475, 9.242, 10.751], [3.94, 5.146, 5.399], [1.858, 6.798, 5.808], [4.802, 5.915, 10.006], [4.308, 0.776, 6.098], [5.839, 5.608, 11.208], [1.401, 7.183, 12.245], [6.03, 9.64, 9.071], [7.02, 7.79, 6.015], [6.083, 9.503, 12.598], [3.864, 0.593, 12.418], [7.302, 1.797, 8.484], [9.747, 8.684, 9.921], [4.41, 7.724, 5.653], [0.564, 7.515, 6.485], [6.901, 8.086, 12.865], [9.622, 7.086, 5.857], [4.414, 2.258, 5.349], [2.825, 3.384, 10.538], [10.183, 1.614, 12.202], [1.221, 1.483, 8.97], [6.127, 2.892, 8.524], [3.434, 6.524, 6.135], [4.154, 3.249, 14.456], [3.928, 3.719, 7.472], [5.436, 10.142, 5.74], [4.317, 1.161, 7.689], [8.194, 6.815, 6.609], [3.628, 3.622, 5.883], [8.135, 2.38, 7.2], [3.759, 8.489, 12.025], [0.884, 2.815, 6.467], [3.536, 6.479, 7.745], [10.203, 1.357, 9.44], [1.424, 10.497, 6.546], [8.848, 4.271, 8.713], [2.868, 0.084, 5.81], [5.616, 8.594, 6.304], [9.518, 3.638, 11.106], [0.703, 9.109, 6.228], [7.119, 7.643, 14.356], [2.832, 3.5, 12.145], [4.968, 10.105, 10.202], [10.112, 3.799, 6.379], [4.181, 2.792, 9.958], [3.333, 6.192, 9.346], [1.507, 2.741, 7.983], [2.471, 4.822, 9.837], [8.535, 0.253, 11.194], [4.638, 9.848, 11.81], [2.609, 7.497, 9.949], [0.884, 9.014, 14.544], [3.194, 10.355, 15.746], [9.763, 1.434, 21.605], [8.016, 10.818, 21.318], [-0.002, 3.963, 14.837], [6.264, 10.496, 23.13], [8.014, 8.094, 21.126], [8.011, 2.844, 21.119], [9.478, 2.678, 16.018], [4.296, 7.01, 17.324], [1.88, 1.568, 14.221], [4.512, 9.348, 22.707], [5.023, 9.732, 18.032], [4.606, 2.055, 17.175], [1.012, 9.35, 22.711], [1.012, 5.571, 21.321], [2.267, 5.206, 16.044], [4.512, 10.818, 21.316], [8.012, 4.095, 22.705], [9.705, 1.625, 19.513], [8.013, 5.569, 21.318], [9.502, 3.555, 17.848], [8.301, 7.796, 18.979], [2.764, 2.803, 23.074], [2.767, 8.054, 23.083], [1.407, 7.437, 17.28], [6.263, 6.683, 21.61], [6.186, 7.082, 19.417], [7.983, 2.633, 18.929], [2.846, 1.811, 19.226], [4.51, 5.57, 21.319], [6.259, 8.055, 23.078], [6.262, 2.803, 23.072], [1.017, 2.208, 16.746], [6.552, 4.11, 18.816], [4.509, 8.095, 21.123], [2.79, 9.47, 19.236], [4.51, 2.844, 21.118], [9.759, 2.802, 23.077], [1.012, 10.819, 21.318], [2.762, 1.434, 21.604], [1.009, 8.097, 21.128], [9.615, 0.817, 15.234], [5.896, 5.734, 17.735], [8.014, 9.347, 22.709], [0.848, 2.573, 18.787], [2.761, 10.496, 23.131], [1.009, 2.846, 21.121], [4.511, 4.095, 22.704], [9.764, 10.494, 23.134], [9.76, 8.052, 23.087], [0.929, 8.581, 18.84], [9.762, 6.685, 21.612], [2.438, 5.69, 17.958], [1.011, 4.097, 22.707], [6.264, 1.432, 21.603], [2.761, 6.685, 21.611], [3.401, 10.779, 17.714], [7.573, 2.064, 17.016], [2.71, 6.959, 19.538], [9.503, 9.215, 18.531], [6.095, 2.732, 15.787], [4.371, 8.194, 19.042], [4.736, 2.9, 19.035], [6.262, 5.243, 23.132], [7.737, 6.693, 17.347], [6.265, 1.622, 19.508], [9.877, 6.848, 19.493], [1.282, 10.254, 17.526], [9.762, 5.242, 23.134], [1.094, 10.71, 15.551], [2.76, 5.243, 23.134], [4.162, 4.669, 18.362], [8.331, 5.854, 15.286], [2.554, 7.338, 15.128], [3.025, 5.569, 13.569], [7.966, 0.925, 13.604], [1.355, 4.392, 18.847], [6.175, 4.786, 16.001], [0.562, 4.94, 12.78], [3.904, 1.127, 14.3], [1.931, 3.358, 15.387], [6.231, 6.98, 11.931], [5.232, 4.585, 12.321], [5.925, 1.207, 14.555], [9.934, 6.484, 13.867], [8.438, 8.465, 12.231], [1.623, 0.924, 12.286], [-0.079, 8.181, 13.074], [7.906, 3.062, 14.678]]}, "run_times": ["melt and quench of 2 cells with the learned potential PET-MAD, 64 runs (162 atoms): 2,331 to 4,431 s each on 4 vCPUs (AMD EPYC, Intel Xeon).", "r²SCAN relaxation, 128 runs (162 atoms): 132 to 919 s each on 16 vCPUs (AMD EPYC, Intel Xeon).", "HSE06 single point, 4 runs (162 atoms): 407 to 680 s each on 16 vCPUs (AMD EPYC, Intel Xeon)."]}